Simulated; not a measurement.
{"formula": "Sc2NiSn6", "space_group": "Cmmm", "property": "plasma frequency and Fermi velocity", "method": {"name": "r²SCAN", "program": "The DFT code and BoltzTraP2 26.3.1", "known_error": "In our tests on 28 metals, its plasma frequencies missed the measured ones by 13% in the median and were mostly too high, most of all in the magnets Fe and FeSn, at 1.7 and 2.6 times the measured."}, "notes": ["BoltzTraP2 interpolated the bands from 440 irreducible k-points. The sums over the Fermi surface are at 300 K, without spin–orbit coupling. The plasma frequency is Drude's, unscreened. All electrons are taken to have one mean free path λ, which isn't calculated. Correlations that make electrons heavier are left out.", "The remaining notes are on the crystal's structure and ground state.", "r²SCAN puts grey tin, the reference for Sn, about 0.1 eV per atom too far below white tin, the metal (against the real difference in Mehl et al., arXiv:2010.07168). So a metal's formation energy can be about 0.1 eV too high for each Sn atom, as our fit to measured intermetallics also finds, with a wide scatter. That changes its energy above the hull only where elemental Sn is a competing phase."], "values": {"plasma_frequency_eV": 4.36, "rms_fermi_velocity_1e5_m_per_s": 7.32, "resistivity_times_mean_free_path_1e-16_ohm_m2": 19.9, "lowest_plasma_frequency_eV": 2.92, "highest_plasma_frequency_eV": 5.15, "resistivity_times_mean_free_path_along_best_axis_1e-16_ohm_m2": 14.6, "resistivity_times_mean_free_path_along_worst_axis_1e-16_ohm_m2": 39.1}, "structure": {"cell": {"a": 4.27, "b": 22.048, "c": 4.283}, "sites": [["Sc", "4i", 0, 0.1781, 0], ["Ni", "2c", 0.5, 0, 0.5], ["Sn", "4i", 0, 0.4278, 0], ["Sn", "4j", 0, 0.0725, 0.5], ["Sn", "4j", 0, 0.2952, 0.5]], "relaxed_in": "r²SCAN", "starting_structure": "a calculated one, made by putting other elements into a structure from the Materials Project or the Crystallography Open Database and relaxing it with the learned potential PET-OMat"}, "ground_state": {"method": "r²SCAN", "program": "dft", "energy_above_hull_meV_per_atom": 9, "magnetic_order": "none"}, "notes_on_the_results": {"notes": ["The plasma frequency is 5.15 eV along a, 4.69 along c and 2.92 along b, with a root mean square of 4.36. On their own k-mesh, these sums have 0.30 states per eV and atom at the Fermi level.", "The resistivity times λ is 14.6 × 10⁻¹⁶ Ω m² along a, 17.6 along c and 39.1 along b, with a harmonic mean of 19.9."]}, "run_times": {"this_property": ["r²SCAN single point with band energies, 5 runs (9 atoms, 243 k-points): from 6 s (bands at 85 k-points) to 15 s (bands at 440 k-points) on 16 vCPUs (AMD EPYC), summing to 54 s.", "BoltzTraP2, band interpolation and Boltzmann transport, 3 runs (9 atoms, 5 bands): from 5 s (85 irreducible k-points) to 6 s (440 irreducible k-points) on 4 vCPUs (AMD EPYC), summing to 16 s.", "Together these used 15 vCPU-minutes."]}}